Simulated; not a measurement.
{"formula": "TiNi6Sn", "space_group": "P4/mmm", "property": "Mössbauer parameters", "of": {"nucleus": "119Sn"}, "method": {"name": "r²SCAN", "program": "dft", "known_error": "In our tests its isomer shifts missed 27 measured ones by 0.12 mm/s on average, and its splittings were typically a quarter off, and too large for tin(II)."}, "notes": ["The parameters are for atoms at rest. Velocities are for the γ ray of 23.87 keV. The splitting has the sign of eQVzz, for the excited level's tabulated quadrupole moment Q of −132 mb (Stone, IAEA, INDC(NDS)-0833, 2021).", "The isomer shift is against CaSnO₃ or SnO₂, from the density at the nucleus by a straight line that is fitted to the measured shifts of 27 sites. How well it ranks similar crystals hasn't been tested.", "Spin–orbit coupling is left out, which can move the gradients at and beside Sn. In our tests it moved some heavy elements' by next to nothing, and Bi's in Bi₂Se₃ by over half."], "values": {"sites": {"Sn": {"isomer_shift_mm_per_s": 1.39, "quadrupole_splitting_mm_per_s": -0.15, "Vzz_1e21_V_per_m2": 1.81, "asymmetry": 0, "Vzz_axis": "along c"}}}, "structure": {"cell": {"a": 3.639, "c": 7.224}, "sites": [["Ti", "1a", 0, 0, 0], ["Ni", "1c", 0.5, 0.5, 0], ["Ni", "1d", 0.5, 0.5, 0.5], ["Ni", "4i", 0, 0.5, 0.2396], ["Sn", "1b", 0, 0, 0.5]], "relaxed_in": "r²SCAN", "starting_structure": "a guess, made by putting other elements into a structure that a learned potential had relaxed, and scaling its cell"}, "ground_state": {"method": "r²SCAN", "program": "dft", "energy_above_hull_meV_per_atom": 4, "magnetic_order": "none"}, "notes_on_the_results": {"notes": ["By Löwdin's projections, Sn's valence shell holds 1.47 s and 3.10 p electrons, of which the p orbital along the axis of Vzz holds 1.05 electrons, and the two across it 1.02 each on average. These counts move charge from anions to cations, so they compare only between sites with like neighbours, and to about 0.03 electron. In our tests an imbalance of under 0.2 electron followed the gradient poorly. In a few test crystals an s electron was worth about +3.6 mm/s of shift, and a p electron −0.4."]}, "run_times": {"this_property": ["r²SCAN single point with electric field gradients (8 atoms, 3,872 k-points): 33 s on 16 vCPUs (Intel Xeon).", "r²SCAN single point with electric field gradients (8 atoms, 1,960 k-points): 75 s on 4 vCPUs (Intel Xeon).", "r²SCAN single point (8 atoms, 968 k-points): 47 s on 4 vCPUs (Intel Xeon).", "Together these used 17 vCPU-minutes."]}}